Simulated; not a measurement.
{"formula": "Sr4SeS3", "space_group": "P4/mmm", "property": "effective masses", "method": {"name": "r²SCAN+rVV10 without spin–orbit coupling or phonons, as the bare bands' conductivity masses, averaged over each edge's carriers at 300 K", "program": "The DFT code and BoltzTraP2 26.3.1", "known_error": "In our tests against HSE06 with spin–orbit coupling, r²SCAN's mean masses were 8% off for the electrons of 12 semiconductors and 13% off for the holes of nine, which were mostly too light."}, "notes": ["A carrier's mass is the harmonic mean over directions.", "The distance to the next band is the least at one k-point, among the states within 0.1 eV of the edge.", "Spin–orbit coupling splits a degenerate valence top, and can make the holes' density-of-states mass lighter.", "The remaining notes are on the crystal's structure and ground state.", "The gap in r²SCAN+rVV10 is typically 20 to 30% too narrow, by our tests."], "values": {"electron_mass_mₑ": 0.41, "electron_masses_by_direction_mₑ": {"in the ab plane": 0.41, "along c": 0.43}, "electron_density_of_states_mass_mₑ": 0.93, "effective_density_of_conduction_states_at_300_K_per_cm3": 2.3e+19, "conduction_bottom_at": "Γ", "distance_to_the_next_conduction_band_eV": 0.0, "hole_mass_mₑ": 0.85, "hole_masses_by_direction_mₑ": {"in the ab plane": 0.64, "along c": 2.5}, "hole_density_of_states_mass_mₑ": 1.6, "effective_density_of_valence_states_at_300_K_per_cm3": 5.1e+19, "valence_top_at": "Γ", "distance_to_the_next_valence_band_eV": 0.0}, "structure": {"cell": {"a": 4.297, "c": 12.145}, "sites": [["Sr", "1a", 0, 0, 0], ["Sr", "1b", 0, 0, 0.5], ["Sr", "2h", 0.5, 0.5, 0.2545], ["Se", "1c", 0.5, 0.5, 0], ["S", "1d", 0.5, 0.5, 0.5], ["S", "2g", 0, 0, 0.2519]], "relaxed_in": "r²SCAN+rVV10", "starting_structure": "a calculated one from the Open Quantum Materials Database"}, "ground_state": {"method": "r²SCAN+rVV10", "program": "dft", "energy_above_hull_meV_per_atom": 9, "magnetic_order": "none"}, "notes_on_the_results": {"notes": ["Two bands meet at the valence top."]}, "run_times": {"this_property": ["r²SCAN+rVV10 single point with band energies, 2 runs (8 atoms, 50 k-points): 6 s (bands at 1 k-point) and 13 s (bands at 40 k-points) on 4 vCPUs (AMD EPYC).", "r²SCAN+rVV10 single point with band energies, 5 runs (8 atoms, 50 k-points): from 9 s (bands at 140 k-points) to 17 s (bands at 243 k-points) on 16 vCPUs (AMD EPYC), summing to 70 s.", "BoltzTraP2, band interpolation and Boltzmann transport (8 atoms, 9 bands, 642 irreducible k-points): 18 s on 4 vCPUs (AMD EPYC).", "Together these used 21 vCPU-minutes."]}}